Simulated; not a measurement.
{"material": "amorphous SiO₂/largely crystalline HfO₂ with an oxide layer of 75% Zr and 25% Ce", "family": "dipole layers between amorphous silica and largely crystalline hafnia", "design": {"dopant": "Ce", "codopant": "Zr", "share": 75}, "added_cations_1e14_per_cm2": {"Ce": 1.81, "Zr": 5.44}, "method": "Learned potentials made this structure. NEP89 quenched the two films, and PET-MAD relaxed them, and then, with every mass set to 25 u, melted the middle of the stack at 5000 K, held it at 3200 K for 4.5 ps, cooled it to 1400 K in 9 ps and then to 100 K, and relaxed it. r²SCAN at 500 eV (PAW, Γ point, dipole correction) then relaxed it for up to 12 steps, towards 0.12 eV/Å. Atoms tagged 0 stayed where the potentials put them, and those tagged 2 moved as one body. The undoped stacks' and crystalline oxides' values were calculated beforehand in the DFT code, with the same PAW files. A threshold shift is the vacuum step of a blank, which is the same stack with a layer of HfO₂, less this stack's.", "check_against_measurements": "This method missed its check: for six elements, differences between mean shifts were 0.32 V off, where 0.25 was allowed and predicting no change gives 0.44. That supports a large change's direction, and not its size. The other quantities are unchecked. No measured shift was compared for Ce. No measured shift was compared for Zr.", "limits": "There is no silicon channel, gate metal or fixed charge, and the layer was put at the interface by hand. The potentials have no explicit long-range electrostatics. PET-MAD's energies favour large dipoles more than r²SCAN's do, so it probably exaggerates differences between layers. The slab's free faces can set its gap. The melt's height is fixed by an assumed volume for each oxide, which the added thickness mostly repeats.", "note": "This is one small glass. Its step scatters from glass to glass by 0.6 to 1.2 V, depending on the layer, so only the mean of many is a prediction. A state's shares are as the DFT code divides it among the atoms, and another division would give other shares.", "zero_of_the_shifts": "The blank only adds HfO₂ to HfO₂, which should shift nothing, yet its vacuum step lies 0.26 ± 0.05 V from that of the stack with no layer, for an unknown cause. So the zero of these shifts is unsure by about that much, and those from the blank were mostly more negative than the measured ones.", "threshold_shift_of_all_cells_V": {"mean": -0.289, "standard_error": 0.06, "cells": 124, "mean_from_the_stack_with_no_layer": -0.02}, "r2SCAN": {"vacuum_step_hafnia_less_silica_eV": -0.037, "slab_gap_eV": 0.602, "highest_filled_state_shares": {"O": 0.96, "Si": 0.0, "Hf": 0.04, "Zr": 0.0, "Ce": 0.0}, "lowest_empty_state_shares": {"O": 0.03, "Si": 0.0, "Hf": 0.0, "Zr": 0.0, "Ce": 0.97}, "threshold_shift_V": -1.74, "largest_force_left_eV_per_angstrom": 0.079, "dopants": {"Ce": {"effective_coordination_number": 4.34, "oxygen_bond_angstrom": 2.189, "share_of_its_oxygens_on_Si": 0.89, "share_of_its_oxygens_on_Hf": 0.0}, "Zr": {"effective_coordination_number": 5.48, "oxygen_bond_angstrom": 2.113, "share_of_its_oxygens_on_Si": 0.46, "share_of_its_oxygens_on_Hf": 0.61}}, "Si_O_Si_bridges": 37, "oxygens_on_one_Si": 22, "O_O_bonds": 0}, "structure_from_the_learned_potentials": {"cell_angstrom": [10.5, 10.5, 30.0], "elements": "O O Si O Si Si Si O O O O Si O O O O O O O Si O Si O Si O Si Si O O Si O Si O O O O O Si O O Si O Si Si O O Si O O O O Si Si O O O Si O Si O O O O O O O O Si O Si Si O O O O O Hf O O Hf Hf Hf O O Hf O O O O O Hf O O Hf Hf Hf Hf O O O O O Hf O Hf O O O Hf O O O O O O O Hf Hf Hf Hf Hf O Hf Hf O O O O O O Hf O O Hf O O O Hf O O Hf O O O Zr Zr O O O O O Zr O Zr O O O O O Zr Ce O Zr O O Ce O O", "tags": "101011100100100101101010100100100100001110111010000001001110011101100010112121111111211222211212121111211221211222221111112121111111211112211111111111111111111111111111", "positions_angstrom": [[3.622, 1.289, 10.126], [4.858, 1.587, 7.776], [4.841, 6.683, 9.739], [4.294, 5.002, 6.854], [10.128, 1.239, 10.857], [2.768, 0.777, 11.4], [6.964, 8.958, 13.445], [9.667, 4.363, 6.258], [8.791, 8.791, 8.402], [1.211, 0.928, 10.989], [9.619, 6.216, 7.922], [8.195, 3.984, 6.879], [3.51, 6.282, 10.642], [8.882, 0.385, 5.307], [7.023, 5.058, 6.523], [1.14, 5.976, 12.341], [2.601, 3.229, 6.043], [7.583, 3.932, 10.925], [9.915, 2.622, 10.107], [2.325, 1.642, 6.143], [2.811, 7.766, 13.318], [7.65, 1.052, 6.153], [6.387, 9.604, 16.332], [9.894, 7.629, 8.658], [8.14, 9.701, 14.364], [5.708, 5.776, 7.111], [1.197, 8.036, 6.382], [10.358, 8.977, 12.508], [0.794, 8.129, 7.98], [0.125, 5.529, 6.828], [5.881, 6.921, 10.954], [8.999, 10.402, 8.408], [2.305, 1.253, 7.746], [1.502, 10.335, 14.229], [0.942, 1.291, 5.401], [7.701, 0.554, 7.705], [5.988, 5.991, 8.699], [3.509, 1.893, 8.653], [4.507, 7.803, 15.349], [6.2, 5.707, 15.993], [3.772, 2.97, 13.34], [0.524, 9.231, 5.53], [5.97, 9.231, 17.862], [5.605, 6.693, 14.874], [9.47, 1.215, 12.3], [8.339, 3.732, 8.476], [8.832, 3.666, 14.188], [3.242, 3.494, 8.663], [4.696, 9.592, 7.219], [5.389, 7.23, 6.449], [7.774, 2.646, 6.1], [4.857, 0.524, 6.518], [4.173, 8.086, 7.127], [9.901, 5.061, 10.465], [3.883, 7.493, 8.621], [3.593, 0.827, 5.534], [8.888, 3.857, 9.99], [3.511, 0.358, 16.035], [10.133, 5.436, 12.035], [1.544, 5.079, 7.488], [6.196, 0.616, 5.62], [4.732, 8.243, 18.051], [3.203, 1.548, 12.761], [10.036, 7.746, 10.305], [0.556, 6.672, 5.762], [9.332, 0.162, 9.949], [2.522, 3.84, 13.979], [10.387, 0.167, 5.887], [2.803, 8.039, 6.266], [2.924, 4.26, 7.258], [9.21, 8.122, 11.765], [10.269, 0.291, 7.498], [5.034, 2.751, 21.437], [8.574, 1.078, 21.891], [6.093, 4.48, 22.869], [2.521, 9.735, 21.938], [1.818, 6.226, 23.846], [7.682, 6.165, 20.304], [5.611, 0.251, 18.504], [1.676, 6.186, 20.092], [3.758, 1.149, 18.07], [1.495, 10.454, 16.31], [7.432, 8.552, 18.261], [8.483, 7.925, 21.898], [9.503, 0.977, 23.624], [7.48, 2.536, 20.175], [2.948, 4.509, 20.165], [6.092, 0.979, 22.876], [8.289, 2.727, 23.97], [3.148, 7.978, 23.807], [6.981, 6.232, 22.251], [1.097, 2.033, 16.162], [9.287, 7.785, 16.179], [1.818, 9.723, 23.849], [4.049, 7.989, 21.924], [6.982, 2.728, 22.251], [1.6, 2.786, 20.045], [8.287, 6.222, 23.966], [0.343, 7.736, 20.484], [9.443, 6.254, 18.589], [7.803, 9.757, 20.407], [0.387, 4.556, 20.307], [9.505, 4.478, 23.611], [7.235, 3.859, 13.866], [6.823, 2.097, 18.319], [3.144, 0.975, 23.797], [0.067, 2.72, 22.907], [9.398, 2.214, 14.654], [6.982, 9.729, 22.254], [8.387, 0.838, 17.97], [2.557, 6.261, 22.004], [8.287, 9.723, 23.977], [0.066, 6.225, 22.91], [0.066, 9.723, 22.919], [6.091, 7.979, 22.878], [0.778, 4.473, 24.684], [4.057, 4.494, 21.935], [4.089, 0.99, 21.95], [8.37, 9.463, 16.565], [8.903, 4.542, 19.757], [9.957, 6.007, 16.643], [10.141, 2.442, 19.044], [9.504, 7.978, 23.619], [8.814, 7.952, 19.852], [3.146, 4.479, 23.796], [5.019, 6.242, 21.407], [3.322, 1.225, 20.015], [2.916, 7.964, 20.095], [10.04, 9.57, 19.072], [0.259, 4.165, 17.325], [3.261, 7.284, 17.104], [5.026, 9.736, 21.407], [0.778, 0.978, 24.693], [9.27, 0.78, 19.955], [8.986, 4.527, 15.58], [8.084, 3.761, 18.048], [5.097, 2.753, 17.5], [1.817, 2.724, 23.844], [0.777, 7.972, 24.691], [1.738, 6.441, 18.073], [1.462, 9.482, 20.083], [2.144, 10.241, 18.24], [8.508, 4.334, 21.831], [2.504, 2.714, 21.96], [3.602, 9.47, 14.291], [9.478, 2.521, 16.848], [4.574, 3.684, 12.13], [7.758, 8.829, 11.982], [4.77, 5.748, 13.81], [3.385, 5.446, 16.13], [3.069, 9.724, 11.733], [2.555, 5.878, 14.12], [9.024, 6.604, 12.355], [1.965, 3.834, 16.475], [9.773, 4.196, 12.986], [1.005, 5.722, 15.333], [5.482, 9.622, 13.472], [7.367, 2.312, 16.252], [2.514, 2.809, 18.157], [6.039, 3.671, 15.722], [6.197, 5.064, 12.084], [6.78, 7.409, 13.995], [10.0, 0.138, 13.854], [9.967, 0.102, 16.019], [2.193, 8.513, 15.992], [2.1, 7.806, 11.279], [0.722, 0.853, 20.614], [4.705, 2.731, 14.635]]}, "structure_after_r2SCAN": {"cell_angstrom": [10.5, 10.5, 30.0], "elements": "O O Si O Si Si Si O O O O Si O O O O O O O Si O Si O Si O Si Si O O Si O Si O O O O O Si O O Si O Si Si O O Si O O O O Si Si O O O Si O Si O O O O O O O O Si O Si Si O O O O O Hf O O Hf Hf Hf O O Hf O O O O O Hf O O Hf Hf Hf Hf O O O O O Hf O Hf O O O Hf O O O O O O O Hf Hf Hf Hf Hf O Hf Hf O O O O O O Hf O O Hf O O O Hf O O Hf O O O Zr Zr O O O O O Zr O Zr O O O O O Zr Ce O Zr O O Ce O O", "tags": "101011100100100101101010100100100100001110111010000001001110011101100010112121111111211222211212121111211221211222221111112121111111211112211111111111111111111111111111", "positions_angstrom": [[3.667, 1.262, 10.1], [4.858, 1.587, 7.776], [4.798, 6.59, 9.731], [4.294, 5.002, 6.854], [10.177, 1.12, 10.852], [2.801, 0.578, 11.279], [7.07, 8.638, 13.534], [9.667, 4.363, 6.258], [8.791, 8.791, 8.402], [1.252, 0.769, 10.87], [9.619, 6.216, 7.922], [8.195, 3.984, 6.879], [3.414, 6.12, 10.509], [8.882, 0.385, 5.307], [7.023, 5.058, 6.523], [1.229, 5.745, 12.401], [2.601, 3.229, 6.043], [7.665, 3.776, 10.942], [9.956, 2.501, 10.082], [2.325, 1.642, 6.143], [2.967, 7.509, 13.31], [7.65, 1.052, 6.153], [6.513, 9.163, 16.336], [9.894, 7.629, 8.658], [8.285, 9.366, 14.407], [5.708, 5.776, 7.111], [1.197, 8.036, 6.382], [10.437, 8.772, 12.496], [0.794, 8.129, 7.98], [0.125, 5.529, 6.828], [5.762, 6.702, 11.031], [8.999, 10.402, 8.408], [2.305, 1.253, 7.746], [1.581, 9.932, 14.277], [0.942, 1.291, 5.401], [7.701, 0.554, 7.705], [5.988, 5.991, 8.699], [3.509, 1.893, 8.653], [4.62, 7.37, 15.468], [6.356, 5.305, 16.056], [3.87, 2.653, 13.283], [0.524, 9.231, 5.53], [6.095, 8.804, 17.872], [5.759, 6.315, 14.975], [9.616, 1.024, 12.329], [8.339, 3.732, 8.476], [8.953, 3.432, 14.248], [3.242, 3.494, 8.663], [4.696, 9.592, 7.219], [5.389, 7.23, 6.449], [7.774, 2.646, 6.1], [4.857, 0.524, 6.518], [4.173, 8.086, 7.127], [9.984, 4.92, 10.489], [3.883, 7.493, 8.621], [3.593, 0.827, 5.534], [8.95, 3.75, 9.978], [3.62, -0.07, 16.089], [10.222, 5.217, 12.08], [1.544, 5.079, 7.488], [6.196, 0.616, 5.62], [4.865, 7.826, 18.099], [3.221, 1.273, 12.68], [10.016, 7.628, 10.295], [0.556, 6.672, 5.762], [9.294, 0.103, 9.96], [2.675, 3.572, 13.945], [10.387, 0.167, 5.887], [2.803, 8.039, 6.266], [2.924, 4.26, 7.258], [9.268, 7.92, 11.79], [10.269, 0.291, 7.498], [5.072, 2.25, 21.399], [8.593, 0.596, 21.87], [6.118, 3.978, 22.847], [2.567, 9.186, 21.901], [1.843, 5.724, 23.824], [7.686, 5.684, 20.279], [5.71, -0.174, 18.488], [1.661, 5.702, 20.09], [3.838, 0.706, 18.103], [1.538, 10.047, 16.329], [7.549, 8.104, 18.245], [8.491, 7.422, 21.882], [9.528, 0.475, 23.601], [7.568, 2.077, 20.139], [2.959, 4.05, 20.133], [6.116, 0.477, 22.854], [8.314, 2.225, 23.948], [3.173, 7.476, 23.785], [7.006, 5.73, 22.228], [1.317, 1.616, 16.078], [9.605, 7.497, 16.302], [1.843, 9.221, 23.827], [4.09, 7.482, 21.912], [7.006, 2.226, 22.229], [1.647, 2.304, 20.023], [8.312, 5.72, 23.944], [0.385, 7.289, 20.51], [9.512, 5.777, 18.652], [7.859, 9.276, 20.401], [0.399, 4.044, 20.308], [9.53, 3.976, 23.589], [7.354, 3.599, 13.904], [6.904, 1.672, 18.268], [3.169, 0.473, 23.775], [0.092, 2.217, 22.885], [9.526, 1.958, 14.664], [7.006, 9.227, 22.232], [8.426, 0.383, 17.956], [2.578, 5.799, 21.968], [8.312, 9.221, 23.954], [0.091, 5.723, 22.888], [0.09, 9.221, 22.897], [6.116, 7.477, 22.856], [0.803, 3.97, 24.661], [4.084, 3.989, 21.916], [4.132, 0.487, 21.947], [8.517, 9.09, 16.619], [8.915, 4.083, 19.778], [10.234, 5.686, 16.77], [10.272, 1.905, 18.956], [9.528, 7.476, 23.597], [8.865, 7.474, 19.854], [3.171, 3.977, 23.773], [5.046, 5.738, 21.376], [3.36, 0.704, 20.018], [2.946, 7.421, 19.927], [10.089, 9.103, 19.034], [0.407, 3.725, 17.321], [3.321, 6.875, 17.268], [5.062, 9.227, 21.373], [0.803, 0.476, 24.67], [9.316, 0.31, 19.94], [9.16, 4.266, 15.63], [8.202, 3.303, 18.046], [5.17, 2.324, 17.468], [1.842, 2.222, 23.822], [0.802, 7.47, 24.669], [1.625, 6.039, 18.007], [1.511, 9.012, 20.06], [2.206, 9.797, 18.231], [8.515, 3.859, 21.822], [2.555, 2.23, 21.939], [3.79, 9.072, 14.537], [9.588, 2.146, 16.856], [4.686, 3.43, 12.114], [7.795, 8.561, 12.033], [4.909, 5.389, 13.897], [3.52, 5.065, 16.242], [3.085, 9.49, 11.364], [2.701, 5.597, 14.188], [9.141, 6.406, 12.397], [2.109, 3.408, 16.463], [9.845, 3.963, 12.997], [1.173, 5.325, 15.34], [5.585, 9.285, 13.586], [7.454, 1.954, 16.221], [2.603, 2.341, 18.163], [6.094, 3.282, 15.717], [6.285, 4.839, 12.132], [6.894, 7.071, 14.062], [10.106, -0.084, 13.882], [10.044, -0.152, 16.051], [2.351, 8.095, 16.041], [2.111, 7.606, 11.361], [0.751, 0.359, 20.63], [4.812, 2.33, 14.554]]}, "run_times": ["melt and quench of 2 cells with the learned potential PET-MAD, 64 runs (168 atoms): 2,177 to 7,781 s each on 4 vCPUs (AMD EPYC, Intel Xeon).", "r²SCAN relaxation, 128 runs (168 atoms): 385 to 3,536 s each on 16 vCPUs (AMD EPYC, Intel Xeon).", "HSE06 single point, 4 runs (168 atoms): 550 to 2,776 s each on 16 vCPUs (AMD EPYC, Intel Xeon)."]}